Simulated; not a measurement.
{"material": "amorphous Be₀.₇Ta₀.₃O₀.₈₈N₀.₃₈ on 4H-SiC", "family": "amorphous insulators on GaN and silicon carbide", "design": {"channel": "4H-SiC", "host": "Be", "guest": "Ta", "share": 0.3, "nitrogen": 0.3}, "what": "one periodic stack of amorphous Be₀.₇Ta₀.₃O₀.₈₈N₀.₃₈ and 4H-SiC(0001), with two interfaces", "formula": "Be38Ta16C120H24N24O54Si120", "method": "Quenched from the melt with the learned potential PET-MAD, and partly relaxed in r²SCAN with the channel's inner planes held. The barriers use this stack's line-up, HSE06 edges for the channel, and dielectric-dependent PBE0 edges for the vibrating glass. The channel is two mirrored halves, whose backs are capped with hydrogen and face each other across a gap.", "check_against_measurements": {"summary": "Barriers for holes were compared with 18 photoemission values from three groups, mostly of simple oxides on GaN. A change of insulator within one group's values was 0.63 eV off, against 1.03 eV for predicting no change, but among the metal oxides alone it was hardly better than predicting no change. Barriers for electrons failed the same check (1.6 eV off, no better than no change), and oxynitrides, the interface's own dipole and the other properties are unchecked.", "properties": {"barrier for holes": {"bar": "missed, with an error in a change of 0.63 eV, where 0.5 was allowed and predicting no change gives 1.03", "least_change_taken_as_resolved": "0.65 eV"}}, "failed": {"barrier for electrons": "an error in a change of 1.63 eV, against a bar of 0.50 and 1.60 for predicting no change"}}, "known_limit": "Against 12 measured cases on GaN and SiC, ten of this method's conduction edges were within about 0.8 eV, as often high as low. MgO's was about 3 eV too low, and that of an oxide of Al and Ti 1.5 eV too high. So a change in the barrier for electrons between insulators was no better than predicting none.", "caveats": ["By our own rule, a cell is partly crystallised if its cations' strongest Bragg peak is over half a perfect crystal's. Glassy ones have 0.15 to 0.4 of it, and some lie between.", "The hybrid's gaps of these glasses can miss those of real films by about 2 eV either way. Silica's is 9.9 eV against a measured 8.9 (Afanas'ev and Stesmans, 2000), and MgO's barriers on GaN are 2.3 eV for holes and 0.1 for electrons, against a measured 1.2 and 2.8 (Supardan and colleagues, 2019)."], "quench_ps": 14.4, "partly_crystallised": false, "strongest_bragg_peak_of_the_cations": 0.164, "barriers_ev": {"electrons": -0.312, "holes": 1.877}, "r2scan_gap_at_one_k_point_ev": 1.998, "largest_force_left_ev_angstrom": 0.093, "structure_from_learned_potential": {"lattice_angstrom": [[9.228, 5.328, 0.0], [-9.228, 5.328, 0.0], [0.0, 0.0, 44.595]], "sites_fractional": [["Si", 0.0027, 0.5037, 0.6142], ["Si", 0.1669, 0.8385, 0.6135], ["Si", 0.0018, 0.0092, 0.6143], ["Si", 0.1692, 0.3409, 0.614], ["Si", 0.3327, 0.6706, 0.6136], ["Si", 0.3317, 0.1712, 0.6156], ["Si", 0.4994, 0.5016, 0.615], ["Si", 0.6635, 0.8313, 0.6153], ["Si", 0.5023, 0.9982, 0.6136], ["Si", 0.6622, 0.3296, 0.6147], ["Si", 0.8378, 0.677, 0.6184], ["Si", 0.8372, 0.1721, 0.615], ["C", 0.1661, 0.6711, 0.5996], ["C", 0.3368, 0.0048, 0.6014], ["C", 0.1682, 0.1722, 0.5999], ["C", 0.3352, 0.5045, 0.5998], ["C", 0.5013, 0.8341, 0.5995], ["C", 0.4997, 0.3346, 0.6006], ["C", 0.6682, 0.6678, 0.6017], ["C", 0.8312, 0.0013, 0.6016], ["C", 0.6687, 0.1677, 0.6001], ["C", 0.8316, 0.5029, 0.603], ["C", 0.0005, 0.8395, 0.6006], ["C", 0.0014, 0.3356, 0.5999], ["Si", 0.1664, 0.6673, 0.5578], ["Si", 0.3341, 0.0012, 0.5584], ["Si", 0.1672, 0.1677, 0.558], ["Si", 0.3337, 0.5006, 0.5579], ["Si", 0.5004, 0.8333, 0.5577], ["Si", 0.4998, 0.3334, 0.5583], ["Si", 0.6671, 0.6667, 0.5588], ["Si", 0.8327, 0.0, 0.5586], ["Si", 0.6673, 0.1669, 0.5579], ["Si", 0.8325, 0.5009, 0.5592], ["Si", 0.9994, 0.8341, 0.5584], ["Si", 0.0003, 0.3334, 0.558], ["C", 0.1667, 0.5, 0.5441], ["C", 0.3333, 0.8333, 0.5441], ["C", 0.1667, 1.0, 0.5441], ["C", 0.3333, 0.3333, 0.5441], ["C", 0.5, 0.6667, 0.5441], ["C", 0.5, 0.1667, 0.5441], ["C", 0.6667, 0.5, 0.5441], ["C", 0.8333, 0.8333, 0.5441], ["C", 0.6667, 1.0, 0.5441], ["C", 0.8333, 0.3333, 0.5441], ["C", 0.0, 0.6667, 0.5441], ["C", 0.0, 0.1667, 0.5441], ["Si", 0.1667, 0.5, 0.5016], ["Si", 0.3333, 0.8333, 0.5016], ["Si", 0.1667, 1.0, 0.5016], ["Si", 0.3333, 0.3333, 0.5016], ["Si", 0.5, 0.6667, 0.5016], ["Si", 0.5, 0.1667, 0.5016], ["Si", 0.6667, 0.5, 0.5016], ["Si", 0.8333, 0.8333, 0.5016], ["Si", 0.6667, 1.0, 0.5016], ["Si", 0.8333, 0.3333, 0.5016], ["Si", 0.0, 0.6667, 0.5016], ["Si", 0.0, 0.1667, 0.5016], ["C", 0.1667, 0.6667, 0.4875], ["C", 0.3333, 0.0, 0.4875], ["C", 0.1667, 0.1667, 0.4875], ["C", 0.3333, 0.5, 0.4875], ["C", 0.5, 0.8333, 0.4875], ["C", 0.5, 0.3333, 0.4875], ["C", 0.6667, 0.6667, 0.4875], ["C", 0.8333, 0.0, 0.4875], ["C", 0.6667, 0.1667, 0.4875], ["C", 0.8333, 0.5, 0.4875], ["C", 0.0, 0.8333, 0.4875], ["C", 0.0, 0.3333, 0.4875], ["Si", 0.1667, 0.6667, 0.4451], ["Si", 0.3333, 0.0, 0.4451], ["Si", 0.1667, 0.1667, 0.4451], ["Si", 0.3333, 0.5, 0.4451], ["Si", 0.5, 0.8333, 0.4451], ["Si", 0.5, 0.3333, 0.4451], ["Si", 0.6667, 0.6667, 0.4451], ["Si", 0.8333, 0.0, 0.4451], ["Si", 0.6667, 0.1667, 0.4451], ["Si", 0.8333, 0.5, 0.4451], ["Si", 0.0, 0.8333, 0.4451], ["Si", 0.0, 0.3333, 0.4451], ["C", 1.0, 0.5, 0.4311], ["C", 0.1667, 0.8333, 0.4311], ["C", 0.0, 0.0, 0.4311], ["C", 0.1667, 0.3333, 0.4311], ["C", 0.3333, 0.6667, 0.4311], ["C", 0.3333, 0.1667, 0.4311], ["C", 0.5, 0.5, 0.4311], ["C", 0.6667, 0.8333, 0.4311], ["C", 0.5, 1.0, 0.4311], ["C", 0.6667, 0.3333, 0.4311], ["C", 0.8333, 0.6667, 0.4311], ["C", 0.8333, 0.1667, 0.4311], ["Si", 1.0, 0.5, 0.3887], ["Si", 0.1667, 0.8333, 0.3887], ["Si", 0.0, 0.0, 0.3887], ["Si", 0.1667, 0.3333, 0.3887], ["Si", 0.3333, 0.6667, 0.3887], ["Si", 0.3333, 0.1667, 0.3887], ["Si", 0.5, 0.5, 0.3887], ["Si", 0.6667, 0.8333, 0.3887], ["Si", 0.5, 1.0, 0.3887], ["Si", 0.6667, 0.3333, 0.3887], ["Si", 0.8333, 0.6667, 0.3887], ["Si", 0.8333, 0.1667, 0.3887], ["C", 0.1667, 0.6667, 0.3745], ["C", 0.3333, 0.0, 0.3745], ["C", 0.1667, 0.1667, 0.3745], ["C", 0.3333, 0.5, 0.3745], ["C", 0.5, 0.8333, 0.3745], ["C", 0.5, 0.3333, 0.3745], ["C", 0.6667, 0.6667, 0.3745], ["C", 0.8333, 0.0, 0.3745], ["C", 0.6667, 0.1667, 0.3745], ["C", 0.8333, 0.5, 0.3745], ["C", 0.0, 0.8333, 0.3745], ["C", 0.0, 0.3333, 0.3745], ["H", 0.1667, 0.6667, 0.3505], ["H", 0.3333, 0.0, 0.3505], ["H", 0.1667, 0.1667, 0.3505], ["H", 0.3333, 0.5, 0.3505], ["H", 0.5, 0.8333, 0.3505], ["H", 0.5, 0.3333, 0.3505], ["H", 0.6667, 0.6667, 0.3505], ["H", 0.8333, 0.0, 0.3505], ["H", 0.6667, 0.1667, 0.3505], ["H", 0.8333, 0.5, 0.3505], ["H", 0.0, 0.8333, 0.3505], ["H", 0.0, 0.3333, 0.3505], ["Si", 0.9947, 0.4996, 0.9997], ["Si", 0.1655, 0.8332, 0.0009], ["Si", 0.9978, 0.0074, 0.9998], ["Si", 0.1645, 0.3339, 0.9999], ["Si", 0.3246, 0.6597, 0.9986], ["Si", 0.3342, 0.1652, 0.9972], ["Si", 0.5011, 0.5014, 0.9996], ["Si", 0.665, 0.8331, 0.0018], ["Si", 0.4985, 0.0024, 0.9986], ["Si", 0.6673, 0.3388, 0.9991], ["Si", 0.832, 0.6691, 0.0012], ["Si", 0.8273, 0.1648, 0.0014], ["C", 0.1631, 0.6648, 0.0145], ["C", 0.3324, 1.0, 0.0137], ["C", 0.1678, 0.1681, 0.0129], ["C", 0.3323, 0.4998, 0.0136], ["C", 0.4944, 0.8312, 0.0123], ["C", 0.498, 0.3329, 0.0132], ["C", 0.6653, 0.6672, 0.0153], ["C", 0.8311, 0.0012, 0.0154], ["C", 0.6635, 0.1685, 0.0138], ["C", 0.8327, 0.5025, 0.0147], ["C", 0.9997, 0.8389, 0.0134], ["C", 0.9962, 0.3329, 0.0139], ["Si", 0.1662, 0.6661, 0.0564], ["Si", 0.3336, 0.0004, 0.056], ["Si", 0.1673, 0.1668, 0.0558], ["Si", 0.3333, 0.5001, 0.0561], ["Si", 0.4982, 0.8327, 0.0557], ["Si", 0.4994, 0.3329, 0.0557], ["Si", 0.6663, 0.6663, 0.0569], ["Si", 0.8334, 0.0003, 0.0571], ["Si", 0.6658, 0.1672, 0.0562], ["Si", 0.8333, 0.5002, 0.0565], ["Si", 0.0001, 0.8347, 0.0563], ["Si", 0.9993, 0.3336, 0.0563], ["C", 0.1667, 0.5, 0.0705], ["C", 0.3333, 0.8333, 0.0705], ["C", 0.1667, 1.0, 0.0705], ["C", 0.3333, 0.3333, 0.0705], ["C", 0.5, 0.6667, 0.0705], ["C", 0.5, 0.1667, 0.0705], ["C", 0.6667, 0.5, 0.0705], ["C", 0.8333, 0.8333, 0.0705], ["C", 0.6667, 1.0, 0.0705], ["C", 0.8333, 0.3333, 0.0705], ["C", 0.0, 0.6667, 0.0705], ["C", 0.0, 0.1667, 0.0705], ["Si", 0.1667, 0.5, 0.1129], ["Si", 0.3333, 0.8333, 0.1129], ["Si", 0.1667, 1.0, 0.1129], ["Si", 0.3333, 0.3333, 0.1129], ["Si", 0.5, 0.6667, 0.1129], ["Si", 0.5, 0.1667, 0.1129], ["Si", 0.6667, 0.5, 0.1129], ["Si", 0.8333, 0.8333, 0.1129], ["Si", 0.6667, 1.0, 0.1129], ["Si", 0.8333, 0.3333, 0.1129], ["Si", 0.0, 0.6667, 0.1129], ["Si", 0.0, 0.1667, 0.1129], ["C", 0.1667, 0.6667, 0.1271], ["C", 0.3333, 0.0, 0.1271], ["C", 0.1667, 0.1667, 0.1271], ["C", 0.3333, 0.5, 0.1271], ["C", 0.5, 0.8333, 0.1271], ["C", 0.5, 0.3333, 0.1271], ["C", 0.6667, 0.6667, 0.1271], ["C", 0.8333, 0.0, 0.1271], ["C", 0.6667, 0.1667, 0.1271], ["C", 0.8333, 0.5, 0.1271], ["C", 0.0, 0.8333, 0.1271], ["C", 0.0, 0.3333, 0.1271], ["Si", 0.1667, 0.6667, 0.1694], ["Si", 0.3333, 0.0, 0.1694], ["Si", 0.1667, 0.1667, 0.1694], ["Si", 0.3333, 0.5, 0.1694], ["Si", 0.5, 0.8333, 0.1694], ["Si", 0.5, 0.3333, 0.1694], ["Si", 0.6667, 0.6667, 0.1694], ["Si", 0.8333, 0.0, 0.1694], ["Si", 0.6667, 0.1667, 0.1694], ["Si", 0.8333, 0.5, 0.1694], ["Si", 0.0, 0.8333, 0.1694], ["Si", 0.0, 0.3333, 0.1694], ["C", 1.0, 0.5, 0.1834], ["C", 0.1667, 0.8333, 0.1834], ["C", 0.0, 0.0, 0.1834], ["C", 0.1667, 0.3333, 0.1834], ["C", 0.3333, 0.6667, 0.1834], ["C", 0.3333, 0.1667, 0.1834], ["C", 0.5, 0.5, 0.1834], ["C", 0.6667, 0.8333, 0.1834], ["C", 0.5, 1.0, 0.1834], ["C", 0.6667, 0.3333, 0.1834], ["C", 0.8333, 0.6667, 0.1834], ["C", 0.8333, 0.1667, 0.1834], ["Si", 1.0, 0.5, 0.2258], ["Si", 0.1667, 0.8333, 0.2258], ["Si", 0.0, 0.0, 0.2258], ["Si", 0.1667, 0.3333, 0.2258], ["Si", 0.3333, 0.6667, 0.2258], ["Si", 0.3333, 0.1667, 0.2258], ["Si", 0.5, 0.5, 0.2258], ["Si", 0.6667, 0.8333, 0.2258], ["Si", 0.5, 1.0, 0.2258], ["Si", 0.6667, 0.3333, 0.2258], ["Si", 0.8333, 0.6667, 0.2258], ["Si", 0.8333, 0.1667, 0.2258], ["C", 0.1667, 0.6667, 0.24], ["C", 0.3333, 0.0, 0.24], ["C", 0.1667, 0.1667, 0.24], ["C", 0.3333, 0.5, 0.24], ["C", 0.5, 0.8333, 0.24], ["C", 0.5, 0.3333, 0.24], ["C", 0.6667, 0.6667, 0.24], ["C", 0.8333, 0.0, 0.24], ["C", 0.6667, 0.1667, 0.24], ["C", 0.8333, 0.5, 0.24], ["C", 0.0, 0.8333, 0.24], ["C", 0.0, 0.3333, 0.24], ["H", 0.1667, 0.6667, 0.264], ["H", 0.3333, 0.0, 0.264], ["H", 0.1667, 0.1667, 0.264], ["H", 0.3333, 0.5, 0.264], ["H", 0.5, 0.8333, 0.264], ["H", 0.5, 0.3333, 0.264], ["H", 0.6667, 0.6667, 0.264], ["H", 0.8333, 0.0, 0.264], ["H", 0.6667, 0.1667, 0.264], ["H", 0.8333, 0.5, 0.264], ["H", 0.0, 0.8333, 0.264], ["H", 0.0, 0.3333, 0.264], ["N", 0.3364, 0.6876, 0.6514], ["O", 0.4978, 0.6617, 0.8628], ["N", 0.3193, 0.8624, 0.7502], ["O", 0.2875, 0.6333, 0.9616], ["Be", 0.8808, 0.0539, 0.8756], ["O", 0.6742, 0.6994, 0.7048], ["O", 0.8433, 0.2771, 0.9186], ["O", 0.975, 0.968, 0.8645], ["N", 0.3237, 0.1877, 0.6547], ["O", 0.1848, 0.0375, 0.8032], ["O", 0.2653, 0.4129, 0.8626], ["Ta", 0.9422, 0.5111, 0.7332], ["Be", 0.1224, 0.3204, 0.8828], ["O", 0.5129, 0.5136, 0.9638], ["Be", 0.2449, 0.1235, 0.7716], ["N", 0.9733, 0.4989, 0.8684], ["Be", 0.0941, 0.255, 0.7661], ["Be", 0.0706, 0.0796, 0.7206], ["O", 0.3131, 0.1274, 0.8612], ["Be", 0.7469, 0.5085, 0.9472], ["O", 0.1793, 0.3826, 0.7893], ["Be", 0.3278, 0.3483, 0.6585], ["Ta", 0.8655, 0.3017, 0.8395], ["N", 0.4634, 0.809, 0.7031], ["Be", 0.4075, 0.5096, 0.8835], ["O", 0.9633, 0.4479, 0.8113], ["O", 0.3796, 0.5283, 0.9166], ["O", 0.896, 0.6608, 0.7188], ["O", 0.7249, 0.9546, 0.8562], ["O", 0.2246, 0.5842, 0.8205], ["O", 0.805, 0.9709, 0.7634], ["O", 0.4812, 0.4789, 0.6515], ["Ta", 0.4822, 0.6584, 0.7184], ["O", 0.7592, 0.7093, 0.765], ["N", 0.8247, 0.6736, 0.9627], ["O", 0.0113, 0.8681, 0.9179], ["O", 0.7471, 0.6812, 0.8578], ["Be", 0.2463, 0.483, 0.9382], ["Be", 0.6491, 0.9117, 0.7536], ["Ta", 0.8253, 0.8269, 0.941], ["Ta", 0.5537, 0.3511, 0.7414], ["Be", 0.1038, 0.4846, 0.792], ["O", 0.8186, 0.1522, 0.9641], ["O", 0.5349, 0.7445, 0.7579], ["Be", 0.1548, 0.6603, 0.9537], ["N", 0.7909, 0.0014, 0.9117], ["N", 0.1189, 0.1767, 0.9056], ["O", 0.4973, 0.8986, 0.9038], ["N", 0.0163, 0.4973, 0.6517], ["Be", 0.8181, 0.8562, 0.7808], ["Be", 0.3139, 0.8053, 0.7169], ["N", 0.6658, 0.6977, 0.9132], ["O", 0.6865, 0.3632, 0.9631], ["N", 0.9574, 0.3853, 0.7048], ["O", 0.5382, 0.4386, 0.881], ["Ta", 0.9947, 0.2115, 0.9359], ["Be", 0.7006, 0.5888, 0.8888], ["Be", 0.1618, 0.0606, 0.6684], ["Be", 0.3367, 0.8749, 0.8935], ["Be", 0.589, 0.6334, 0.7736], ["Be", 0.1347, 0.8315, 0.9305], ["Be", 0.9428, 0.1209, 0.6702], ["N", 0.8502, 0.7117, 0.6565], ["O", 0.5296, 0.9934, 0.6509], ["O", 0.165, 0.8125, 0.9644], ["Be", 0.8836, 0.8143, 0.8426], ["O", 0.5089, 0.4998, 0.7502], ["N", 0.4741, 0.9968, 0.8114], ["N", 0.8355, 0.182, 0.6546], ["O", 0.1966, 0.7926, 0.8036], ["O", 0.3376, 0.1491, 0.9612], ["Be", 0.7759, 0.6902, 0.7313], ["O", 0.2977, 0.5025, 0.7061], ["O", 0.6428, 0.0569, 0.7538], ["N", 0.2668, 0.8065, 0.8609], ["N", 0.7896, 0.1378, 0.8111], ["N", 0.6641, 0.2532, 0.8475], ["Be", 0.2777, 0.1507, 0.8268], ["Be", 0.7838, 0.9876, 0.8232], ["Be", 0.72, 0.7337, 0.67], ["O", 0.16, 0.8551, 0.6498], ["O", 0.1202, 0.6782, 0.9188], ["O", 0.5173, 0.3093, 0.7015], ["Be", 0.3393, 0.8754, 0.8275], ["O", 0.0021, 0.5151, 0.9625], ["Ta", 0.1038, 0.6569, 0.8418], ["O", 0.0969, 0.5772, 0.7637], ["Ta", 0.6242, 0.8327, 0.8897], ["N", 0.0976, 0.9667, 0.7], ["O", 0.016, 0.0452, 0.651], ["Be", 0.6653, 0.1459, 0.6574], ["O", 0.6823, 0.84, 0.9654], ["O", 0.9644, 0.2259, 0.8646], ["O", 0.9529, 0.2511, 0.7564], ["O", 0.1038, 0.4091, 0.912], ["O", 0.1397, 0.1503, 0.7523], ["N", 0.7505, 0.4053, 0.7487], ["Ta", 0.1837, 0.5617, 0.6784], ["Ta", 0.4641, 0.0273, 0.7692], ["Be", 0.4905, 0.2637, 0.6691], ["N", 0.1464, 0.3311, 0.9618], ["Be", 0.4921, 0.8296, 0.6655], ["O", 0.0035, 0.7707, 0.8335], ["Be", 0.9169, 0.3488, 0.6695], ["O", 0.8316, 0.8777, 0.8147], ["N", 0.5129, 0.0234, 0.96], ["Be", 0.1146, 0.8776, 0.8108], ["Ta", 0.1341, 0.026, 0.8907], ["O", 0.6314, 0.2782, 0.6516], ["N", 0.1499, 0.6956, 0.7022], ["Ta", 0.0313, 0.7818, 0.6841], ["O", 0.1869, 0.3547, 0.6513], ["Be", 0.4043, 0.085, 0.9398], ["Be", 0.8129, 0.1224, 0.772], ["Ta", 0.9547, 0.4877, 0.9106], ["Be", 0.6134, 0.6583, 0.8401], ["N", 0.4166, 0.1801, 0.763], ["Be", 0.205, 0.7414, 0.7709], ["O", 0.6455, 0.8146, 0.6527], ["O", 0.3486, 0.3072, 0.8177], ["Ta", 0.5206, 0.2544, 0.8742], ["O", 0.2766, 0.962, 0.9132], ["N", 0.5451, 0.1779, 0.9096], ["O", 0.791, 0.522, 0.9118], ["O", 0.9783, 0.0191, 0.9623], ["Be", 0.955, 0.2495, 0.7217], ["O", 0.9815, 0.1405, 0.7039], ["Be", 0.5183, 0.5798, 0.9342], ["Ta", 0.3254, 0.4675, 0.8213], ["Be", 0.6262, 0.1142, 0.8232], ["Ta", 0.6514, 0.0904, 0.9292], ["O", 0.5263, 0.5991, 0.8092]]}, "structure_after_r2scan": {"lattice_angstrom": [[9.228, 5.328, 0.0], [-9.228, 5.328, 0.0], [0.0, 0.0, 44.595]], "sites_fractional": [["Si", 0.0033, 0.5017, 0.6144], ["Si", 0.1671, 0.8366, 0.6131], ["Si", 0.0019, 0.0069, 0.6139], ["Si", 0.1694, 0.3388, 0.6138], ["Si", 0.3332, 0.6687, 0.6131], ["Si", 0.3317, 0.169, 0.6156], ["Si", 0.4996, 0.4995, 0.615], ["Si", 0.6643, 0.8293, 0.6151], ["Si", 0.502, 0.9956, 0.6137], ["Si", 0.6621, 0.3273, 0.6146], ["Si", 0.8382, 0.674, 0.6181], ["Si", 0.8379, 0.1702, 0.615], ["C", 0.1662, 0.6695, 0.5996], ["C", 0.337, 0.0029, 0.6015], ["C", 0.1682, 0.1704, 0.5998], ["C", 0.3355, 0.5026, 0.5997], ["C", 0.5018, 0.8325, 0.5995], ["C", 0.5, 0.333, 0.6006], ["C", 0.6683, 0.6659, 0.6018], ["C", 0.8314, 0.9994, 0.6015], ["C", 0.6684, 0.1655, 0.6002], ["C", 0.832, 0.5004, 0.6031], ["C", 0.0008, 0.8378, 0.6005], ["C", 0.0019, 0.3344, 0.6], ["Si", 0.1663, 0.6669, 0.5578], ["Si", 0.3342, 0.0009, 0.5584], ["Si", 0.1673, 0.1675, 0.5579], ["Si", 0.3338, 0.5003, 0.5579], ["Si", 0.5005, 0.833, 0.5577], ["Si", 0.4998, 0.3331, 0.5583], ["Si", 0.667, 0.6662, 0.5588], ["Si", 0.8326, 0.9996, 0.5585], ["Si", 0.6672, 0.1664, 0.558], ["Si", 0.8326, 0.5003, 0.5592], ["Si", 0.9995, 0.8337, 0.5583], ["Si", 0.0003, 0.3332, 0.558], ["C", 0.1667, 0.5, 0.5441], ["C", 0.3333, 0.8333, 0.5441], ["C", 0.1667, 1.0, 0.5441], ["C", 0.3333, 0.3333, 0.5441], ["C", 0.5, 0.6667, 0.5441], ["C", 0.5, 0.1667, 0.5441], ["C", 0.6667, 0.5, 0.5441], ["C", 0.8333, 0.8333, 0.5441], ["C", 0.6667, 1.0, 0.5441], ["C", 0.8333, 0.3333, 0.5441], ["C", 0.0, 0.6667, 0.5441], ["C", 0.0, 0.1667, 0.5441], ["Si", 0.1667, 0.5, 0.5016], ["Si", 0.3333, 0.8333, 0.5016], ["Si", 0.1667, 1.0, 0.5016], ["Si", 0.3333, 0.3333, 0.5016], ["Si", 0.5, 0.6667, 0.5016], ["Si", 0.5, 0.1667, 0.5016], ["Si", 0.6667, 0.5, 0.5016], ["Si", 0.8333, 0.8333, 0.5016], ["Si", 0.6667, 1.0, 0.5016], ["Si", 0.8333, 0.3333, 0.5016], ["Si", 0.0, 0.6667, 0.5016], ["Si", 0.0, 0.1667, 0.5016], ["C", 0.1667, 0.6667, 0.4875], ["C", 0.3333, 0.0, 0.4875], ["C", 0.1667, 0.1667, 0.4875], ["C", 0.3333, 0.5, 0.4875], ["C", 0.5, 0.8333, 0.4875], ["C", 0.5, 0.3333, 0.4875], ["C", 0.6667, 0.6667, 0.4875], ["C", 0.8333, 0.0, 0.4875], ["C", 0.6667, 0.1667, 0.4875], ["C", 0.8333, 0.5, 0.4875], ["C", 0.0, 0.8333, 0.4875], ["C", 0.0, 0.3333, 0.4875], ["Si", 0.1667, 0.6667, 0.4451], ["Si", 0.3333, 0.0, 0.4451], ["Si", 0.1667, 0.1667, 0.4451], ["Si", 0.3333, 0.5, 0.4451], ["Si", 0.5, 0.8333, 0.4451], ["Si", 0.5, 0.3333, 0.4451], ["Si", 0.6667, 0.6667, 0.4451], ["Si", 0.8333, 0.0, 0.4451], ["Si", 0.6667, 0.1667, 0.4451], ["Si", 0.8333, 0.5, 0.4451], ["Si", 0.0, 0.8333, 0.4451], ["Si", 0.0, 0.3333, 0.4451], ["C", 1.0, 0.5, 0.4311], ["C", 0.1667, 0.8333, 0.4311], ["C", 0.0, 0.0, 0.4311], ["C", 0.1667, 0.3333, 0.4311], ["C", 0.3333, 0.6667, 0.4311], ["C", 0.3333, 0.1667, 0.4311], ["C", 0.5, 0.5, 0.4311], ["C", 0.6667, 0.8333, 0.4311], ["C", 0.5, 1.0, 0.4311], ["C", 0.6667, 0.3333, 0.4311], ["C", 0.8333, 0.6667, 0.4311], ["C", 0.8333, 0.1667, 0.4311], ["Si", 1.0, 0.5, 0.3887], ["Si", 0.1667, 0.8333, 0.3887], ["Si", 0.0, 0.0, 0.3887], ["Si", 0.1667, 0.3333, 0.3887], ["Si", 0.3333, 0.6667, 0.3887], ["Si", 0.3333, 0.1667, 0.3887], ["Si", 0.5, 0.5, 0.3887], ["Si", 0.6667, 0.8333, 0.3887], ["Si", 0.5, 1.0, 0.3887], ["Si", 0.6667, 0.3333, 0.3887], ["Si", 0.8333, 0.6667, 0.3887], ["Si", 0.8333, 0.1667, 0.3887], ["C", 0.1667, 0.6667, 0.3745], ["C", 0.3333, 0.0, 0.3745], ["C", 0.1667, 0.1667, 0.3745], ["C", 0.3333, 0.5, 0.3745], ["C", 0.5, 0.8333, 0.3745], ["C", 0.5, 0.3333, 0.3745], ["C", 0.6667, 0.6667, 0.3745], ["C", 0.8333, 0.0, 0.3745], ["C", 0.6667, 0.1667, 0.3745], ["C", 0.8333, 0.5, 0.3745], ["C", 0.0, 0.8333, 0.3745], ["C", 0.0, 0.3333, 0.3745], ["H", 0.1667, 0.6667, 0.3505], ["H", 0.3333, 0.0, 0.3505], ["H", 0.1667, 0.1667, 0.3505], ["H", 0.3333, 0.5, 0.3505], ["H", 0.5, 0.8333, 0.3505], ["H", 0.5, 0.3333, 0.3505], ["H", 0.6667, 0.6667, 0.3505], ["H", 0.8333, 0.0, 0.3505], ["H", 0.6667, 0.1667, 0.3505], ["H", 0.8333, 0.5, 0.3505], ["H", 0.0, 0.8333, 0.3505], ["H", 0.0, 0.3333, 0.3505], ["Si", 0.995, 0.497, 0.9999], ["Si", 0.166, 0.8307, 0.0007], ["Si", 0.9983, 0.0038, 0.0], ["Si", 0.1651, 0.331, 0.0004], ["Si", 0.3253, 0.6572, 0.999], ["Si", 0.335, 0.1625, 0.9972], ["Si", 0.5002, 0.4988, 0.9994], ["Si", 0.6663, 0.8307, 0.0017], ["Si", 0.4993, 1.0, 0.9989], ["Si", 0.6675, 0.3362, 0.9993], ["Si", 0.8314, 0.6653, 0.0017], ["Si", 0.8282, 0.162, 0.0015], ["C", 0.1636, 0.6629, 0.0145], ["C", 0.3326, 0.9974, 0.0136], ["C", 0.1683, 0.1652, 0.0129], ["C", 0.3324, 0.4974, 0.0138], ["C", 0.4957, 0.829, 0.0121], ["C", 0.4982, 0.331, 0.013], ["C", 0.6646, 0.6645, 0.0152], ["C", 0.8317, 0.9988, 0.0153], ["C", 0.6646, 0.1667, 0.0138], ["C", 0.8329, 0.4997, 0.0149], ["C", 0.0002, 0.836, 0.0133], ["C", 0.9965, 0.3307, 0.0139], ["Si", 0.1661, 0.6657, 0.0565], ["Si", 0.3336, 0.9999, 0.056], ["Si", 0.1674, 0.1662, 0.0559], ["Si", 0.3333, 0.4996, 0.0562], ["Si", 0.4984, 0.8322, 0.0558], ["Si", 0.4994, 0.3326, 0.0557], ["Si", 0.666, 0.6658, 0.0568], ["Si", 0.8334, 0.9998, 0.057], ["Si", 0.666, 0.1669, 0.0563], ["Si", 0.8333, 0.4998, 0.0567], ["Si", 0.0003, 0.8343, 0.0563], ["Si", 0.9992, 0.3331, 0.0564], ["C", 0.1667, 0.5, 0.0705], ["C", 0.3333, 0.8333, 0.0705], ["C", 0.1667, 1.0, 0.0705], ["C", 0.3333, 0.3333, 0.0705], ["C", 0.5, 0.6667, 0.0705], ["C", 0.5, 0.1667, 0.0705], ["C", 0.6667, 0.5, 0.0705], ["C", 0.8333, 0.8333, 0.0705], ["C", 0.6667, 1.0, 0.0705], ["C", 0.8333, 0.3333, 0.0705], ["C", 0.0, 0.6667, 0.0705], ["C", 0.0, 0.1667, 0.0705], ["Si", 0.1667, 0.5, 0.1129], ["Si", 0.3333, 0.8333, 0.1129], ["Si", 0.1667, 1.0, 0.1129], ["Si", 0.3333, 0.3333, 0.1129], ["Si", 0.5, 0.6667, 0.1129], ["Si", 0.5, 0.1667, 0.1129], ["Si", 0.6667, 0.5, 0.1129], ["Si", 0.8333, 0.8333, 0.1129], ["Si", 0.6667, 1.0, 0.1129], ["Si", 0.8333, 0.3333, 0.1129], ["Si", 0.0, 0.6667, 0.1129], ["Si", 0.0, 0.1667, 0.1129], ["C", 0.1667, 0.6667, 0.1271], ["C", 0.3333, 0.0, 0.1271], ["C", 0.1667, 0.1667, 0.1271], ["C", 0.3333, 0.5, 0.1271], ["C", 0.5, 0.8333, 0.1271], ["C", 0.5, 0.3333, 0.1271], ["C", 0.6667, 0.6667, 0.1271], ["C", 0.8333, 0.0, 0.1271], ["C", 0.6667, 0.1667, 0.1271], ["C", 0.8333, 0.5, 0.1271], ["C", 0.0, 0.8333, 0.1271], ["C", 0.0, 0.3333, 0.1271], ["Si", 0.1667, 0.6667, 0.1694], ["Si", 0.3333, 0.0, 0.1694], ["Si", 0.1667, 0.1667, 0.1694], ["Si", 0.3333, 0.5, 0.1694], ["Si", 0.5, 0.8333, 0.1694], ["Si", 0.5, 0.3333, 0.1694], ["Si", 0.6667, 0.6667, 0.1694], ["Si", 0.8333, 0.0, 0.1694], ["Si", 0.6667, 0.1667, 0.1694], ["Si", 0.8333, 0.5, 0.1694], ["Si", 0.0, 0.8333, 0.1694], ["Si", 0.0, 0.3333, 0.1694], ["C", 1.0, 0.5, 0.1834], ["C", 0.1667, 0.8333, 0.1834], ["C", 0.0, 0.0, 0.1834], ["C", 0.1667, 0.3333, 0.1834], ["C", 0.3333, 0.6667, 0.1834], ["C", 0.3333, 0.1667, 0.1834], ["C", 0.5, 0.5, 0.1834], ["C", 0.6667, 0.8333, 0.1834], ["C", 0.5, 1.0, 0.1834], ["C", 0.6667, 0.3333, 0.1834], ["C", 0.8333, 0.6667, 0.1834], ["C", 0.8333, 0.1667, 0.1834], ["Si", 1.0, 0.5, 0.2258], ["Si", 0.1667, 0.8333, 0.2258], ["Si", 0.0, 0.0, 0.2258], ["Si", 0.1667, 0.3333, 0.2258], ["Si", 0.3333, 0.6667, 0.2258], ["Si", 0.3333, 0.1667, 0.2258], ["Si", 0.5, 0.5, 0.2258], ["Si", 0.6667, 0.8333, 0.2258], ["Si", 0.5, 1.0, 0.2258], ["Si", 0.6667, 0.3333, 0.2258], ["Si", 0.8333, 0.6667, 0.2258], ["Si", 0.8333, 0.1667, 0.2258], ["C", 0.1667, 0.6667, 0.24], ["C", 0.3333, 0.0, 0.24], ["C", 0.1667, 0.1667, 0.24], ["C", 0.3333, 0.5, 0.24], ["C", 0.5, 0.8333, 0.24], ["C", 0.5, 0.3333, 0.24], ["C", 0.6667, 0.6667, 0.24], ["C", 0.8333, 0.0, 0.24], ["C", 0.6667, 0.1667, 0.24], ["C", 0.8333, 0.5, 0.24], ["C", 0.0, 0.8333, 0.24], ["C", 0.0, 0.3333, 0.24], ["H", 0.1667, 0.6667, 0.264], ["H", 0.3333, 0.0, 0.264], ["H", 0.1667, 0.1667, 0.264], ["H", 0.3333, 0.5, 0.264], ["H", 0.5, 0.8333, 0.264], ["H", 0.5, 0.3333, 0.264], ["H", 0.6667, 0.6667, 0.264], ["H", 0.8333, 0.0, 0.264], ["H", 0.6667, 0.1667, 0.264], ["H", 0.8333, 0.5, 0.264], ["H", 0.0, 0.8333, 0.264], ["H", 0.0, 0.3333, 0.264], ["N", 0.3392, 0.6837, 0.6512], ["O", 0.4957, 0.6525, 0.8618], ["N", 0.3229, 0.8548, 0.7502], ["O", 0.2863, 0.6269, 0.9621], ["Be", 0.8854, 0.0419, 0.8743], ["O", 0.6753, 0.689, 0.7043], ["O", 0.8483, 0.2686, 0.9185], ["O", 0.9814, 0.962, 0.8641], ["N", 0.3228, 0.1843, 0.6548], ["O", 0.1897, 0.028, 0.8028], ["O", 0.2593, 0.4105, 0.8622], ["Ta", 0.9428, 0.5022, 0.7334], ["Be", 0.1227, 0.3073, 0.8829], ["O", 0.507, 0.5082, 0.9634], ["Be", 0.249, 0.1124, 0.771], ["N", 0.9786, 0.4885, 0.8682], ["Be", 0.1011, 0.2472, 0.7654], ["Be", 0.0709, 0.0711, 0.7201], ["O", 0.3149, 0.1132, 0.861], ["Be", 0.7563, 0.5031, 0.9475], ["O", 0.1863, 0.3742, 0.7888], ["Be", 0.3277, 0.3455, 0.659], ["Ta", 0.8735, 0.2891, 0.8388], ["N", 0.467, 0.8005, 0.7031], ["Be", 0.3789, 0.5297, 0.8824], ["O", 0.97, 0.4392, 0.8111], ["O", 0.3796, 0.5342, 0.9162], ["O", 0.8967, 0.649, 0.7181], ["O", 0.7297, 0.9433, 0.8551], ["O", 0.2332, 0.5793, 0.819], ["O", 0.8097, 0.9603, 0.7623], ["O", 0.4809, 0.4764, 0.6517], ["Ta", 0.4844, 0.649, 0.7182], ["O", 0.7634, 0.6985, 0.7642], ["N", 0.8257, 0.6665, 0.9631], ["O", 0.0149, 0.8595, 0.9178], ["O", 0.7507, 0.6803, 0.8579], ["Be", 0.2473, 0.4793, 0.9391], ["Be", 0.6533, 0.9017, 0.7529], ["Ta", 0.827, 0.8168, 0.941], ["Ta", 0.5548, 0.3401, 0.7417], ["Be", 0.111, 0.4776, 0.7916], ["O", 0.8215, 0.1465, 0.9641], ["O", 0.539, 0.7354, 0.758], ["Be", 0.1552, 0.655, 0.954], ["N", 0.7968, 0.991, 0.9109], ["N", 0.1252, 0.1691, 0.9059], ["O", 0.5017, 0.8887, 0.9038], ["N", 0.0181, 0.4964, 0.6522], ["Be", 0.8251, 0.8464, 0.7795], ["Be", 0.3182, 0.799, 0.7167], ["N", 0.6683, 0.6864, 0.9129], ["O", 0.6873, 0.3577, 0.9632], ["N", 0.956, 0.3771, 0.705], ["O", 0.5703, 0.4246, 0.8787], ["Ta", 0.9997, 0.2047, 0.9363], ["Be", 0.7077, 0.5799, 0.8883], ["Be", 0.1603, 0.0532, 0.6678], ["Be", 0.339, 0.8623, 0.8936], ["Be", 0.5936, 0.6241, 0.773], ["Be", 0.1393, 0.8251, 0.9301], ["Be", 0.9414, 0.1148, 0.6698], ["N", 0.8512, 0.7055, 0.6564], ["O", 0.5303, 0.9897, 0.651], ["O", 0.166, 0.8076, 0.9642], ["Be", 0.8892, 0.807, 0.8419], ["O", 0.5099, 0.4887, 0.7503], ["N", 0.481, 0.9824, 0.8115], ["N", 0.8361, 0.1787, 0.6547], ["O", 0.2007, 0.7842, 0.8033], ["O", 0.3393, 0.1444, 0.9612], ["Be", 0.7774, 0.6794, 0.7302], ["O", 0.2988, 0.494, 0.7063], ["O", 0.6482, 0.0476, 0.7534], ["N", 0.2718, 0.7925, 0.8608], ["N", 0.7981, 0.1259, 0.8104], ["N", 0.672, 0.2299, 0.8482], ["Be", 0.2809, 0.1391, 0.8269], ["Be", 0.7928, 0.9768, 0.8224], ["Be", 0.7207, 0.7272, 0.6695], ["O", 0.1613, 0.8513, 0.6497], ["O", 0.1281, 0.6715, 0.9187], ["O", 0.5157, 0.2954, 0.7021], ["Be", 0.3437, 0.8598, 0.8269], ["O", 0.002, 0.5112, 0.9625], ["Ta", 0.1071, 0.6458, 0.8413], ["O", 0.1006, 0.5687, 0.7636], ["Ta", 0.6334, 0.8274, 0.8898], ["N", 0.0954, 0.9559, 0.6997], ["O", 0.0155, 0.0405, 0.6507], ["Be", 0.6662, 0.1429, 0.6569], ["O", 0.6868, 0.8354, 0.9651], ["O", 0.9681, 0.2125, 0.8648], ["O", 0.9592, 0.2429, 0.7562], ["O", 0.1069, 0.3989, 0.9117], ["O", 0.1458, 0.1419, 0.7516], ["N", 0.7519, 0.3948, 0.7493], ["Ta", 0.189, 0.5574, 0.6776], ["Ta", 0.4703, 0.0162, 0.7695], ["Be", 0.4897, 0.2569, 0.669], ["N", 0.1482, 0.3265, 0.9621], ["Be", 0.496, 0.8248, 0.6652], ["O", 0.0087, 0.7624, 0.8339], ["Be", 0.9169, 0.3452, 0.6695], ["O", 0.8432, 0.8705, 0.8134], ["N", 0.514, 0.018, 0.9601], ["Be", 0.1192, 0.8683, 0.8107], ["Ta", 0.1389, 0.0173, 0.8907], ["O", 0.6309, 0.2749, 0.6515], ["N", 0.1559, 0.6901, 0.7022], ["Ta", 0.0329, 0.7724, 0.6836], ["O", 0.1874, 0.3532, 0.6512], ["Be", 0.4078, 0.0802, 0.9402], ["Be", 0.8197, 0.1124, 0.7715], ["Ta", 0.9609, 0.4802, 0.9106], ["Be", 0.6134, 0.6463, 0.8404], ["N", 0.4225, 0.1703, 0.7642], ["Be", 0.209, 0.7316, 0.7708], ["O", 0.6463, 0.8101, 0.6528], ["O", 0.3512, 0.298, 0.8196], ["Ta", 0.5267, 0.2376, 0.873], ["O", 0.2807, 0.9534, 0.9128], ["N", 0.5488, 0.1696, 0.9102], ["O", 0.8036, 0.5199, 0.9125], ["O", 0.9806, 0.013, 0.9621], ["Be", 0.9575, 0.2423, 0.7214], ["O", 0.9841, 0.1345, 0.7035], ["Be", 0.5181, 0.5727, 0.9333], ["Ta", 0.3315, 0.4606, 0.8207], ["Be", 0.6348, 0.0947, 0.8239], ["Ta", 0.6515, 0.0828, 0.9295], ["O", 0.5335, 0.5888, 0.8089]]}, "definitions": "The barrier for holes is the channel's valence edge less the insulator's, and that for electrons is the insulator's conduction edge less the channel's. By our own rule, the glass's valence edge passes over one filled level for every 20 anions, which in oxides usually puts it 0.2 to 0.7 eV under the highest, and with nitrogen can put it further. Its conduction edge passes over up to as many empty levels that are spread over fewer than ten atoms.", "run_times": ["r²SCAN and HSE06 on the channel's crystal (8 atoms): 8 s on 16 vCPUs (Intel Xeon).", "melt, quench and vibrations of the glass with PET-MAD, 6 runs (129 atoms): 2,980 to 4,821 s each on 4 vCPUs (AMD EPYC).", "r²SCAN relaxation of the glass in the DFT code, 6 runs (129 atoms): 177 to 605 s each on 16 vCPUs (AMD EPYC, Intel Xeon).", "levels of the glass in the DFT code, once with HSE06 and twice with dielectric-dependent PBE0, 6 runs (129 atoms): 220 to 922 s each on 16 vCPUs (AMD EPYC, Intel Xeon).", "melt and quench of the insulator on the channel with PET-MAD, 10 runs (300 atoms): 934 to 1,247 s each on 16 vCPUs (AMD EPYC, Intel Xeon).", "r²SCAN relaxation of the stack in the DFT code, 10 runs (396 atoms): 188 to 365 s each on 16 vCPUs (AMD EPYC, Intel Xeon)."]}